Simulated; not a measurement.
{"formula": "Ag2F5", "space_group": "P-1", "property": "electric field gradients and quadrupole couplings", "method": {"name": "r²SCAN", "program": "dft", "known_error": "In our tests on 74 crystals, none a known magnet or with a U, 83 quadrupole couplings lay typically 10% from the measured ones, but small ones can be far off, and in four salts with nearly degenerate d orbitals Fe's Mössbauer splittings were mostly 1.6 to 3 times too large."}, "notes": ["The gradients are for atoms at rest. Vzz is the tensor's principal value of largest size. A site's number counts its element's sites in the structure's order.", "The gradients are those of the magnetic state, whose order, uneven filling of the orbitals or slight distortion can give a site a gradient or an asymmetry that the structure's symmetry forbids. Where it makes a site's atoms differ, the largest is given.", "The remaining notes are on the crystal's structure and ground state.", "r²SCAN can choose the wrong magnetic order, or give one to a crystal that really has none."], "caution": "The crystal's structure or ground state is in some doubt; see the notes after the results.", "structure": {"cell": {"a": 4.923, "b": 7.373, "c": 11.178, "alpha": 88.72, "beta": 90.75, "gamma": 105.72}, "sites": [["Ag", "1a", 0, 0, 0], ["Ag", "1b", 0, 0, 0.5], ["Ag", "1c", 0, 0.5, 0], ["Ag", "1g", 0, 0.5, 0.5], ["Ag", "2i", 0.455, 0.2876, 0.2672], ["Ag", "2i", 0.4561, 0.7786, 0.2517], ["F", "2i", 0.0151, 0.6594, 0.6355], ["F", "2i", 0.069, 0.7766, 0.9234], ["F", "2i", 0.1164, 0.6256, 0.1599], ["F", "2i", 0.1639, 0.7304, 0.4079], ["F", "2i", 0.2103, 0.0551, 0.6595], ["F", "2i", 0.3092, 0.1677, 0.9133], ["F", "2i", 0.3439, 0.0497, 0.1845], ["F", "2i", 0.3878, 0.1457, 0.4191], ["F", "2i", 0.4414, 0.4749, 0.6483], ["F", "2i", 0.47, 0.5724, 0.8803]], "relaxed_in": "r²SCAN", "starting_structure": "a measured one from the Crystallography Open Database"}, "values": {"sites": {"Ag1": {"Vzz_1e21_V_per_m2": -20.9, "asymmetry": 0.17, "Vzz_axis": "at 89° to its shortest bond (to F)"}, "Ag2": {"Vzz_1e21_V_per_m2": -15.1, "asymmetry": 0.52, "Vzz_axis": "at 86° to its shortest bond (to F)"}, "Ag3": {"Vzz_1e21_V_per_m2": -13.7, "asymmetry": 0.54, "Vzz_axis": "at 89° to its shortest bond (to F)"}, "Ag4": {"Vzz_1e21_V_per_m2": -19.8, "asymmetry": 0.14, "Vzz_axis": "at 88° to its shortest bond (to F)"}, "Ag5": {"Vzz_1e21_V_per_m2": -20.7, "asymmetry": 0.12, "Vzz_axis": "along a"}, "Ag6": {"Vzz_1e21_V_per_m2": 15.4, "asymmetry": 0.39, "Vzz_axis": "towards a neighbouring F"}, "F1": {"Vzz_1e21_V_per_m2": 21.9, "asymmetry": 0.1}, "F2": {"Vzz_1e21_V_per_m2": 18.9, "asymmetry": 0.48}, "F3": {"Vzz_1e21_V_per_m2": 21.1, "asymmetry": 0.19}, "F4": {"Vzz_1e21_V_per_m2": 19.6, "asymmetry": 0.45}, "F5": {"Vzz_1e21_V_per_m2": 22.0, "asymmetry": 0.19}, "F6": {"Vzz_1e21_V_per_m2": 23.8, "asymmetry": 0.14}, "F7": {"Vzz_1e21_V_per_m2": 20.2, "asymmetry": 0.35}, "F8": {"Vzz_1e21_V_per_m2": 19.1, "asymmetry": 0.44}, "F9": {"Vzz_1e21_V_per_m2": 18.8, "asymmetry": 0.4}, "F10": {"Vzz_1e21_V_per_m2": 24.5, "asymmetry": 0.13}}}, "ground_state": {"method": "r²SCAN", "program": "dft", "energy_above_hull_meV_per_atom": 0, "magnetic_order": "ferrimagnetic"}, "notes_on_the_results": {"notes": ["By Löwdin's projections, Ag1's d orbitals hold 9.10 electrons, and dxy + dx²−y² − (dxz + dyz)/2 − dz² is −0.76, with z along the axis of Vzz; Ag4's d orbitals hold 9.06 electrons, and dxy + dx²−y² − (dxz + dyz)/2 − dz² is −0.81, with z along the axis of Vzz; Ag5's d orbitals hold 9.05 electrons, and dxy + dx²−y² − (dxz + dyz)/2 − dz² is −0.81, with z along the axis of Vzz. These counts move charge from anions to cations, so they compare only between sites with like neighbours, and to about 0.03 electron. A positive imbalance makes Vzz more positive, but uneven p orbitals, which aren't counted, often outweigh it.", "The remaining notes are on the crystal's structure and ground state.", "Its opposed Ag moments are equal, as in an antiferromagnet, and it counts as ferrimagnetic only because no symmetry relates their sites.", "Against the structure on which the magnetic orders were first compared, the lowest one's relaxation strains the crystal by up to 1.1% and shifts atoms by up to 0.15 Å.", "Without a U, the gap in r²SCAN of a compound with moments on an open d shell can be several times too narrow."]}, "run_times": {"this_property": ["r²SCAN single point with electric field gradients (28 atoms, 240 k-points, spin-polarised): 2.5 min on 16 vCPUs (AMD EPYC).", "r²SCAN single point (28 atoms, 240 k-points, spin-polarised): 3.2 min on 16 vCPUs (AMD EPYC).", "Together these used 91 vCPU-minutes."]}}